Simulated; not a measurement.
{"formula": "Ba7Fe6S14", "space_group": "C2/c", "property": "a calculation that gave no result", "of": {"calculation": "magnetocrystalline anisotropy", "settings": {"functional": "r2SCAN", "self-consistent": false}}, "method": {"name": "magnetocrystalline anisotropy, for the crystal as relaxed in r²SCAN+rVV10", "program": "dft"}, "notes": ["The remaining notes are on the crystal's structure and ground state.", "Without a U, the gap in r²SCAN+rVV10 of a compound with moments on an open d shell can be several times too narrow.", "r²SCAN+rVV10 can choose the wrong magnetic order, or give one to a crystal that really has none."], "structure": {"cell": {"a": 25.46, "b": 8.203, "c": 14.877, "beta": 118.49}, "sites": [["Ba", "4e", 0, 0.1757, 0.25], ["Ba", "8f", 0.0093, 0.2872, 0.5755], ["Ba", "8f", 0.1735, 0.0392, 0.233], ["Ba", "8f", 0.1823, 0.4706, 0.8735], ["Fe", "8f", 0.1361, 0.2346, 0.515], ["Fe", "8f", 0.1372, 0.0741, 0.9511], ["Fe", "8f", 0.14, 0.4521, 0.0877], ["S", "8f", 0.0702, 0.0299, 0.4998], ["S", "8f", 0.0758, 0.4455, 0.4247], ["S", "8f", 0.0853, 0.1583, 0.7892], ["S", "8f", 0.0874, 0.3577, 0.1649], ["S", "8f", 0.1933, 0.1394, 0.4468], ["S", "8f", 0.1942, 0.3233, 0.6796], ["S", "8f", 0.1987, 0.2611, 0.0678]], "relaxed_in": "r²SCAN+rVV10", "starting_structure": "a measured one from the Crystallography Open Database"}, "ground_state": {"method": "r²SCAN+rVV10", "program": "dft", "energy_above_hull_meV_per_atom": 0, "magnetic_order": "antiferromagnetic"}, "notes_on_the_results": {"notes": ["The anisotropy is not settled, since the spins' response to spin–orbit coupling comes out unstable. An unstable response may be the method's fault, or the calculated collinear order may be no minimum."]}, "run_times": {"this_calculation": ["r²SCAN single point with force-theorem magnetic anisotropy, stopped by an error, 3 runs (108 atoms, 4 k-points, spin-polarised): 11 to 17 min each on 32 vCPUs (AMD EPYC), summing to 39 min."]}}